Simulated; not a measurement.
{"material": "La₂Ni₃ on AlP(110)", "family": "metallic compounds on III–V and II–VI semiconductors", "design": {"semiconductor": "AlP", "face": "(110)", "contact": "La2Ni3"}, "name": "La₂Ni₃ on AlP(110)", "semiconductor": "AlP", "semiconductor_face": "(110)", "contact": "La2Ni3", "contact_structure": "relaxed from COD 1540869", "contact_space_group": "Cmce", "spin": "none, so any magnetic order is left out", "terminating_element": null, "segregated_element": null, "method": "Periodic cells of alternating semiconductor and contact, each with two interfaces and its own orientation of the contact, which takes the strain. The learned potential PET-MAD chose each cell's endings and arrangement. Our DFT code then relaxed all but the semiconductor's middle in r²SCAN (PAW, 480 eV). A barrier joins r²SCAN's Fermi level to the bulk's HSE06 band edges through the electrostatic potential in that middle, with spin–orbit coupling in the valence edge. It and the interface energy are means of the cell's two interfaces. The interface energy is against the bulk semiconductor and the strained contact, whose strain energy is the learned potential's, at the chemical potentials given, and against the pure element for any added atoms. A relaxation has settled once its forces are under 0.12 eV/Å and the next step promises under 0.03 eV, or once they are under 0.35 eV/Å and two steps have gained under 0.03 eV.", "check_against_measurements": {"summary": "This method failed its comparison with measurements on such contacts. Against 47 published barriers of cleanly laid contacts on III–V crystals, nearly all pure metals and two on an antimony-covered face, it was 0.30 eV off (root mean square), and 0.19 eV too low on average. The difference between two contacts on one crystal was 0.22 eV off, which is worse than the 0.17 eV of predicting none, though the difference between two semiconductors under one metal did beat that. These compounds, the ordered alloys and interface energies are unchecked. So these values are this method's, and aren't known to be a real contact's.", "properties": {}}, "notes": ["every interface is clean and at 0 K; the search lets the outer 3 to 4 Å of each crystal mix, which for a reactive metal can take up most or all of the contact, as that may be only 11 Å thick", "the search is short and can miss the lowest arrangement, and the barriers have no image lowering or band bending", "the k-mesh is shifted to leave out the zone's centre, so states at a band's very edge aren't sampled; a negative barrier means that the Fermi level lies in the band, and its size is rough", "VASP supplied the band edges' small steps from the k-mesh to the true extrema, and the spin–orbit shift"], "caution": "Some of these results are doubtful; see the notes after them.", "electron_barrier_eV": 0.63, "hole_barrier_eV": 1.63, "hse06_band_gap_eV": 2.26, "interface_energy_J_per_m2": -1.06, "values_are": "means over the cells", "cells_without_a_result": 0, "barrier_standard_error_eV": 0.29, "barrier_standard_error_is": "from the difference between a cell's two interfaces", "chemical_potentials_against_the_elements_eV": {"Al": -0.75, "P": -0.75, "La": -0.34, "Ni": -0.23}, "cells": [{"contact_face": "(110)", "contact_strains_percent": [0.9, -2.4], "area_angstrom2": 42.3, "formula": "Al22La12Ni15P26", "electron_barrier_eV": 0.63, "hole_barrier_eV": 1.63, "interface_energy_J_per_m2": -1.06, "rough_electron_barriers_at_the_semiconductors_upper_and_lower_faces_from_the_field_in_its_middle_eV": [0.34, 0.92], "k_mesh": [6, 4, 1], "largest_force_eV_per_angstrom": 0.049, "relaxation_settled": true, "thickest_mixed_layer_angstrom": 4.0, "contact_atoms": 27, "contact_atoms_over_3.6_angstrom_from_the_semiconductors": 10, "structure_from_the_learned_potential": {"lattice_angstrom": [[0.0, 5.472, 0.0], [-7.738, 0.0, 0.0], [0.014, 1.359, 36.36]], "species": ["Ni", "Ni", "La", "P", "La", "P", "Ni", "La", "Al", "Ni", "La", "P", "P", "Al", "Al", "Al", "P", "P", "Al", "P", "Al", "P", "Al", "P", "Al", "P", "Al", "P", "Al", "P", "Al", "P", "Al", "P", "Al", "P", "Al", "P", "Al", "P", "Al", "P", "Al", "P", "Al", "P", "P", "P", "Al", "Al", "Al", "Al", "P", "P", "La", "P", "La", "P", "Ni", "Ni", "La", "Ni", "Ni", "La", "Ni", "Ni", "La", "Ni", "La", "Ni", "Ni", "La", "Ni", "La", "Ni"], "cartesian_positions_angstrom": [[-7.36, 3.013, -15.925], [-1.573, 3.57, -14.888], [-7.551, 0.368, -14.666], [-5.9, 3.099, -14.329], [-3.589, 1.86, -13.05], [-2.427, 4.609, -13.105], [-4.815, 4.56, -13.026], [-7.694, 3.121, -11.768], [-6.298, 0.35, -11.774], [-1.032, 0.3, -11.706], [-3.648, 4.64, -10.297], [-2.019, 1.698, -10.03], [-5.657, 1.657, -9.85], [-0.002, 0.385, -9.58], [-1.941, 2.721, -7.794], [-5.786, 2.781, -7.737], [-0.015, 4.184, -7.835], [-3.855, 4.073, -7.568], [-3.862, 0.041, -5.751], [-5.83, 1.367, -5.827], [-0.001, -0.019, -5.807], [-1.903, 1.372, -5.837], [-1.935, 2.736, -3.869], [-3.869, 4.104, -3.869], [-5.804, 2.736, -3.869], [0.0, 4.104, -3.869], [0.0, 0.0, -1.935], [-1.935, 1.368, -1.935], [-3.869, 0.0, -1.935], [-5.804, 1.368, -1.935], [-5.804, 2.736, 0.0], [0.0, 4.104, 0.0], [-1.935, 2.736, 0.0], [-3.869, 4.104, 0.0], [-3.869, 0.0, 1.935], [-5.804, 1.368, 1.935], [0.0, 0.0, 1.935], [-1.935, 1.368, 1.935], [-1.935, 2.736, 3.869], [-3.869, 4.104, 3.869], [-5.804, 2.736, 3.869], [0.0, 4.104, 3.869], [-0.012, -0.006, 5.778], [-1.941, 1.367, 5.806], [-3.863, -0.013, 5.793], [-5.802, 1.352, 5.821], [-7.753, 4.049, 7.75], [-3.86, 4.136, 7.791], [-1.989, 2.66, 7.754], [-5.759, 2.767, 7.708], [-7.626, 0.441, 9.12], [-4.032, 5.55, 9.715], [-1.945, 1.271, 9.737], [-5.795, 1.64, 9.762], [-1.372, 3.75, 11.194], [-3.975, 4.76, 11.921], [-5.688, 2.083, 12.794], [-7.278, 4.7, 13.162], [-3.092, 3.366, 13.344], [-5.138, 5.024, 13.738], [-2.211, 0.723, 14.063], [-1.006, 3.644, 14.456], [-6.896, 5.051, 15.307], [-3.799, 3.611, 15.966], [-4.839, 0.845, 15.867], [-1.137, 4.892, 16.688], [-7.565, 2.137, 16.363], [-2.937, 0.767, 17.387], [-6.201, 5.001, 18.152], [-4.801, 2.114, 18.085], [-1.095, 0.472, 18.992], [-2.093, 3.275, 18.979], [-6.976, 2.264, 19.068], [-3.822, 0.583, 20.46], [-5.058, 3.28, 20.258]]}, "structure_relaxed_in_r2scan": {"lattice_angstrom": [[0.0, 5.472, 0.0], [-7.738, 0.0, 0.0], [0.075, 1.332, 36.473]], "species": ["Ni", "Ni", "La", "P", "La", "P", "Ni", "La", "Al", "Ni", "La", "P", "P", "Al", "Al", "Al", "P", "P", "Al", "P", "Al", "P", "Al", "P", "Al", "P", "Al", "P", "Al", "P", "Al", "P", "Al", "P", "Al", "P", "Al", "P", "Al", "P", "Al", "P", "Al", "P", "Al", "P", "P", "P", "Al", "Al", "Al", "Al", "P", "P", "La", "P", "La", "P", "Ni", "Ni", "La", "Ni", "Ni", "La", "Ni", "Ni", "La", "Ni", "La", "Ni", "Ni", "La", "Ni", "La", "Ni"], "cartesian_positions_angstrom": [[-7.379, 3.096, -15.915], [-1.609, 3.672, -14.912], [-7.531, 0.378, -14.657], [-5.922, 2.988, -14.296], [-3.599, 1.849, -13.027], [-2.47, 4.587, -13.077], [-4.83, 4.514, -13.03], [-7.742, 3.094, -11.882], [-6.299, 0.308, -11.766], [-1.06, 0.296, -11.722], [-3.673, 4.666, -10.278], [-2.002, 1.67, -10.023], [-5.686, 1.658, -9.862], [0.021, 0.375, -9.558], [-1.914, 2.709, -7.81], [-5.788, 2.768, -7.751], [0.0, 4.174, -7.819], [-3.843, 4.037, -7.552], [-3.854, 0.041, -5.772], [-5.826, 1.368, -5.823], [0.004, -0.022, -5.811], [-1.894, 1.374, -5.833], [-1.935, 2.736, -3.869], [-3.869, 4.104, -3.869], [-5.804, 2.736, -3.869], [0.0, 4.104, -3.869], [0.0, 0.0, -1.935], [-1.935, 1.368, -1.935], [-3.869, 0.0, -1.935], [-5.804, 1.368, -1.935], [-5.804, 2.736, 0.0], [0.0, 4.104, 0.0], [-1.935, 2.736, 0.0], [-3.869, 4.104, 0.0], [-3.869, 0.0, 1.935], [-5.804, 1.368, 1.935], [0.0, 0.0, 1.935], [-1.935, 1.368, 1.935], [-1.935, 2.736, 3.869], [-3.869, 4.104, 3.869], [-5.804, 2.736, 3.869], [0.0, 4.104, 3.869], [-0.006, 0.003, 5.798], [-1.934, 1.374, 5.787], [-3.859, 0.001, 5.808], [-5.799, 1.366, 5.806], [-7.745, 4.099, 7.741], [-3.843, 4.148, 7.783], [-1.95, 2.679, 7.742], [-5.769, 2.803, 7.685], [-7.553, 0.287, 9.417], [-3.983, 5.586, 9.702], [-1.913, 1.303, 9.679], [-5.751, 1.659, 9.705], [-1.423, 3.806, 11.144], [-4.003, 4.82, 11.97], [-5.707, 2.11, 12.643], [-7.357, 4.626, 13.204], [-3.151, 3.395, 13.383], [-5.211, 5.057, 13.789], [-2.344, 0.688, 14.165], [-1.121, 3.627, 14.549], [-6.934, 4.932, 15.354], [-3.829, 3.551, 16.042], [-4.883, 0.76, 15.996], [-1.165, 4.884, 16.771], [-7.516, 2.047, 16.33], [-2.963, 0.762, 17.458], [-6.216, 4.969, 18.208], [-4.785, 2.138, 18.162], [-1.12, 0.463, 19.081], [-1.991, 3.214, 19.079], [-6.969, 2.237, 19.137], [-3.857, 0.484, 20.593], [-5.014, 3.239, 20.328]]}}], "notes_on_the_results": {"notes": ["in cell 1 the two interfaces together are rich in the semiconductor's anions, as the search could choose among a face's endings and add atoms; a real contact with fewer to draw on could have another barrier", "the chemical potentials given are in the middle of the range that the two crystals allow; the search could add or remove atoms at those, as if from a reservoir, and the interface energy includes what that gained; had the two crystals been their only source, with pure elements left over, the same cells would give about −0.4 J/m², or less if those elements reacted in turn", "in its cell the two crystals have mixed, so the interface isn't abrupt: the barrier there is that of the mixed layer found, and not of the contact's own crystal and face, and the interface energy includes the heat of that reaction, as far as this thin cell and short search let it go"]}, "run_times": ["structure search with the learned potential PET-MAD (75 atoms): 367 s on 16 vCPUs (AMD EPYC).", "r²SCAN relaxation in our DFT code (75 atoms): 118 s on 16 vCPUs (Intel Xeon).", "r²SCAN single point in our DFT code (75 atoms): 274 s on 16 vCPUs (AMD EPYC)."]}